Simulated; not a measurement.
{"formula": "NaFe(SO4)2", "space_group": "C2/m", "property": "infrared spectrum", "method": {"name": "r²SCAN+U (U = 2.5 eV on Fe), from the harmonic vibrations at Γ and the Born charges, with those charges from Berry phases, and with the electronic permittivity in HSE06", "program": "dft", "known_error": "In our tests of r²SCAN on 200 measured infrared and Raman lines of 41 crystals, half of the frequencies were within 1.6% and nine in ten within 7%, soft ones worst, but no intensity was compared with a measurement; none of those tests was on a magnet."}, "notes": ["In our tests HSE06's electronic permittivity was 5% below the measured one in MnO, and 7 to 25% below PBEsol+U's in four oxides.", "By symmetry, the optical modes are 9Ag + 6Bg, seen in Raman spectra alone; and 7Au + 11Bu, seen in infrared spectra alone.", "Only a few kinds of bond are examined in naming a mode's motion, so it may also stretch others.", "The magnetic order has less symmetry than the atoms, and the modes are averaged over its domains, so any splitting that it causes is left out.", "The lines are at their harmonic, transverse frequencies. Stability away from Γ wasn't calculated. Intensities are areas, averaged over directions and for a mole of the formula as it's written. A relative one has the largest as 100, and is null where symmetry forbids the line. Brackets give the direction of the field that is absorbed. Only the main shares of the kinetic energy are given.", "The remaining notes are on the crystal's structure and ground state.", "In our tests on oxides, the gap in r²SCAN with a U missed measured ones by 0.5 eV on average, and was about as often too wide as too narrow.", "r²SCAN+U can choose the wrong magnetic order, or give one to a crystal that really has none."], "structure": {"cell": {"a": 8.019, "b": 5.2, "c": 7.09, "beta": 91.52}, "sites": [["Na", "2a", 0, 0, 0], ["Fe", "2c", 0, 0, 0.5], ["S", "4i", 0.3601, 0, 0.723], ["O", "4i", 0.2406, 0, 0.5599], ["O", "4i", 0.2824, 0, 0.9036], ["O", "8j", 0.0313, 0.2672, 0.2947]], "relaxed_in": "r²SCAN+U (U = 2.5 eV on Fe)", "starting_structure": "a calculated one from the Materials Project"}, "values": {"infrared_active_lines": 18, "strongest_line_cm-1": 994, "its_intensity_km_per_mol": 3025, "total_intensity_km_per_mol": 9948, "highest_polar_longitudinal_frequency_cm-1": 1313, "lines": [{"frequency_cm-1": 78, "symmetry": "Au (∥ b)", "relative_intensity": 2, "raman_active": false, "kinetic_energy": "Na 57%, O 41%"}, {"frequency_cm-1": 99, "symmetry": "Bg", "relative_intensity": null, "raman_active": true, "kinetic_energy": "O 99%", "motion": "turns SO₄ groups"}, {"frequency_cm-1": 121, "symmetry": "Au (∥ b)", "relative_intensity": 0, "raman_active": false, "kinetic_energy": "O 58%, Na 31%", "motion": "turns SO₄ groups"}, {"frequency_cm-1": 136, "symmetry": "Ag", "relative_intensity": null, "raman_active": true, "kinetic_energy": "O 79%, S 21%", "motion": "shifts SO₄ groups"}, {"frequency_cm-1": 139, "symmetry": "Bu (⊥ b)", "relative_intensity": 0, "raman_active": false, "kinetic_energy": "Na 64%, O 23%"}, {"frequency_cm-1": 154, "symmetry": "Bu (⊥ b)", "relative_intensity": 4, "raman_active": false, "kinetic_energy": "Na 48%, O 40%"}, {"frequency_cm-1": 166, "symmetry": "Ag", "relative_intensity": null, "raman_active": true, "kinetic_energy": "O 69%, S 31%", "motion": "shifts SO₄ groups"}, {"frequency_cm-1": 185, "symmetry": "Bg", "relative_intensity": null, "raman_active": true, "kinetic_energy": "O 72%, S 28%", "motion": "shifts SO₄ groups"}, {"frequency_cm-1": 195, "symmetry": "Au (∥ b)", "relative_intensity": 8, "raman_active": false, "kinetic_energy": "O 74%, Fe 22%", "motion": "turns SO₄ groups"}, {"frequency_cm-1": 211, "symmetry": "Bu (⊥ b)", "relative_intensity": 4, "raman_active": false, "kinetic_energy": "Na 65%, O 30%"}, {"frequency_cm-1": 247, "symmetry": "Au (∥ b)", "relative_intensity": 20, "raman_active": false, "kinetic_energy": "O 58%, Fe 42%"}, {"frequency_cm-1": 248, "symmetry": "Bu (⊥ b)", "relative_intensity": 20, "raman_active": false, "kinetic_energy": "Fe 70%, O 21%"}, {"frequency_cm-1": 249, "symmetry": "Bg", "relative_intensity": null, "raman_active": true, "kinetic_energy": "O 100%", "motion": "turns SO₄ groups"}, {"frequency_cm-1": 312, "symmetry": "Ag", "relative_intensity": null, "raman_active": true, "kinetic_energy": "O 84%, S 16%", "motion": "turns SO₄ groups"}, {"frequency_cm-1": 369, "symmetry": "Bu (⊥ b)", "relative_intensity": 8, "raman_active": false, "kinetic_energy": "Fe 60%, O 34%", "motion": "stretches Fe–O"}, {"frequency_cm-1": 437, "symmetry": "Ag", "relative_intensity": null, "raman_active": true, "kinetic_energy": "O 100%", "motion": "bends SO₄ groups"}, {"frequency_cm-1": 439, "symmetry": "Bu (⊥ b)", "relative_intensity": 2, "raman_active": false, "kinetic_energy": "O 98%", "motion": "bends SO₄ groups"}, {"frequency_cm-1": 466, "symmetry": "Au (∥ b)", "relative_intensity": 4, "raman_active": false, "kinetic_energy": "O 98%", "motion": "bends SO₄ groups"}, {"frequency_cm-1": 476, "symmetry": "Bg", "relative_intensity": null, "raman_active": true, "kinetic_energy": "O 100%", "motion": "bends SO₄ groups"}, {"frequency_cm-1": 576, "symmetry": "Bu (⊥ b)", "relative_intensity": 7, "raman_active": false, "kinetic_energy": "O 73%, S 27%", "motion": "bends SO₄ groups"}, {"frequency_cm-1": 587, "symmetry": "Ag", "relative_intensity": null, "raman_active": true, "kinetic_energy": "O 74%, S 26%", "motion": "bends SO₄ groups"}, {"frequency_cm-1": 593, "symmetry": "Bg", "relative_intensity": null, "raman_active": true, "kinetic_energy": "O 71%, S 29%", "motion": "bends SO₄ groups"}, {"frequency_cm-1": 600, "symmetry": "Au (∥ b)", "relative_intensity": 1, "raman_active": false, "kinetic_energy": "O 68%, S 28%", "motion": "bends SO₄ groups"}, {"frequency_cm-1": 664, "symmetry": "Ag", "relative_intensity": null, "raman_active": true, "kinetic_energy": "O 80%, S 20%", "motion": "bends SO₄ groups"}, {"frequency_cm-1": 664, "symmetry": "Bu (⊥ b)", "relative_intensity": 6, "raman_active": false, "kinetic_energy": "O 71%, S 26%", "motion": "bends SO₄ groups"}, {"frequency_cm-1": 987, "symmetry": "Bg", "relative_intensity": null, "raman_active": true, "kinetic_energy": "O 58%, S 42%", "motion": "stretches S–O antisymmetrically"}, {"frequency_cm-1": 993, "symmetry": "Bu (⊥ b)", "relative_intensity": 28, "raman_active": false, "kinetic_energy": "O 85%", "motion": "stretches S–O"}, {"frequency_cm-1": 994, "symmetry": "Au (∥ b)", "relative_intensity": 100, "raman_active": false, "kinetic_energy": "O 55%, S 44%", "motion": "stretches S–O antisymmetrically"}, {"frequency_cm-1": 1002, "symmetry": "Ag", "relative_intensity": null, "raman_active": true, "kinetic_energy": "O 80%, S 20%", "motion": "stretches S–O"}, {"frequency_cm-1": 1045, "symmetry": "Bu (⊥ b)", "relative_intensity": 71, "raman_active": false, "kinetic_energy": "O 72%, S 28%", "motion": "stretches S–O"}, {"frequency_cm-1": 1053, "symmetry": "Ag", "relative_intensity": null, "raman_active": true, "kinetic_energy": "O 78%, S 22%", "motion": "stretches S–O"}, {"frequency_cm-1": 1238, "symmetry": "Bu (⊥ b)", "relative_intensity": 44, "raman_active": false, "kinetic_energy": "O 59%, S 41%", "motion": "stretches S–O antisymmetrically"}, {"frequency_cm-1": 1302, "symmetry": "Ag", "relative_intensity": null, "raman_active": true, "kinetic_energy": "O 57%, S 43%", "motion": "stretches S–O antisymmetrically"}]}, "ground_state": {"method": "r²SCAN+U", "program": "dft", "energy_above_hull_meV_per_atom": 0, "magnetic_order": "antiferromagnetic"}, "notes_on_the_results": {"notes": ["The Born charges, as means over directions and each element's atoms, are 1.22 for Na, 3.88 for Fe, 4.15 for S and −1.67 for O. A line's dipole needn't follow from the mean Born charges, since their principal values run from 2.76 to 4.44 for Fe and from −3.38 to −0.87 for O."]}, "run_times": {"this_property": ["r²SCAN+U finite-difference Γ-point phonons with their ground state (24 atoms, 60 k-points, spin-polarised): 6.6 min on 16 vCPUs (Intel Xeon).", "r²SCAN+U single point with Berry-phase polarisation, 37 runs (24 atoms, 96 k-points, spin-polarised): 14 to 38 s each on 16 vCPUs, summing to 17 min.", "HSE06 single point (24 atoms, 16 k-points, spin-polarised): 20 s on 16 vCPUs (AMD EPYC).", "HSE06 DFPT permittivity and Born charges with their ground state (24 atoms, 16 k-points, further k-points of its own for the field's response, spin-polarised): 3.2 min on 32 vCPUs (Intel Xeon).", "Together these used 8.1 vCPU-hours."]}}